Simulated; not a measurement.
{"formula": "FeAl3", "space_group": "Cmcm", "property": "Bader charges", "method": {"name": "r²SCAN, with Bader's analysis of the density", "program": "our DFT code", "known_error": "In our tests on over 100 crystals, our DFT code's and VASP's mean charges of an element differed by 0.01 e in the median, and by about 0.3 e at most, in perchlorates, where our DFT code's match a calculation with all the electrons."}, "notes": ["Sites are numbered by element in the order of the structure's list, and are given only where an element's atoms differ by 0.05 e or more.", "A Bader charge is not an oxidation state: in a salt it's usually smaller, and in an alloy it also counts how the atoms share the space.", "Our own script averages the atoms' charges, and gives any maximum of the density on a bond between two like atoms of a non-metal or metalloid to those atoms.", "Electrons between the atoms, as in an electride, count as an atom's unless the density has a maximum there.", "The remaining notes are on the crystal's structure and ground state.", "r²SCAN puts the magnetic metals Cr, Fe and Co too low in energy beside many of their compounds, so one that has been made can seem unstable, most of all where that element is among its competing phases.", "r²SCAN can give a metal moments that are too large, or that the real one lacks, and can choose the wrong order."], "caution": "The crystal's structure or ground state is in some doubt; see the notes after the results.", "structure": {"cell": {"a": 3.007, "b": 9.192, "c": 8.14}, "sites": [["Fe", "4c", 0, 0.2432, 0.25], ["Al", "4c", 0, 0.9581, 0.25], ["Al", "8f", 0, 0.3592, 0.543]], "relaxed_in": "r²SCAN", "starting_structure": "a calculated one from the Alexandria database"}, "values": {"mean_charges_e": {"Fe": -3.53, "Al": 1.18}, "charges_of_unlike_sites_e": {"Al1": 1.24, "Al2": 1.15}, "mean_basin_volumes_Å3": {"Fe": 26.4, "Al": 10.0}}, "ground_state": {"method": "r²SCAN", "program": "our DFT code", "energy_above_hull_meV_per_atom": 58, "magnetic_order": "antiferromagnetic"}, "notes_on_the_results": {"notes": ["The remaining notes are on the crystal's structure and ground state.", "Another structure of this formula, one built by analogy with a form of FeGa₃, in space group P4_2/mnm, lies 39 meV per atom below the crystal."]}, "run_times": {"this_property": ["Our DFT code, r²SCAN single point with Bader charges (32 atoms, 240 k-points, spin-polarised): 2.4 min on 16 vCPUs (AMD EPYC)."]}}